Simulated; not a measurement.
{"formula": "KNa2YCl6", "space_group": "R3", "property": "relaxed structure and formation energy", "method": {"name": "r²SCAN+rVV10", "program": "dft"}, "notes": ["A learned potential took the relaxation's first steps, and DFT finished it. No distortion of lower symmetry was looked for, except any that an order of spins or orbitals brings, so the crystal may be unstable against one.", "The hull is built from a list of measured and predicted phases of these elements, in the same method. Most of those were relaxed by a learned potential and then loosely by DFT, which in a few left the potential's cell as it was.", "In our tests the cohesive energies of 22 transition metals missed by 0.4 eV per atom on average, and a compound carries its elements' errors in proportion.", "A label such as Na1 counts that element's sites, in the structure's order.", "The formation energy is relative to bcc K, bcc Na, hcp Y (ferromagnetic in r²SCAN+rVV10, unlike the real metal; the moments lower that metal by about 40 meV per Y atom) and Cl₂ molecules.", "Our list of phases has no other structure of this formula, so none was compared.", "The gap of a halide in r²SCAN+rVV10 is typically 25 to 35% too narrow, by our tests."], "values": {"formation_energy_eV_per_atom": -2.402, "energy_above_hull_meV_per_atom": 27, "cohesive_energy_eV_per_atom": 3.94, "band_gap_eV": 5.88, "gap_is_direct": true, "least_direct_gap_eV": 5.88, "density_g_per_cm3": 2.34, "volume_Å3_per_atom": 27.4, "magnetic_order": "none", "dimensions_of_bonding": 3, "is_polar": true, "nearest_neighbours_Å": {"Y–Cl": 2.64, "Na–Cl": 2.71, "K–Cl": 3.0}, "neighbours": {"K": "6 Cl (3 at 3.00 and 3 at 3.18 Å) [KCl₆ octahedron, angles 78 to 106°]", "Na1": "6 Cl (3 at 2.71 and 3 at 2.85 Å) [NaCl₆ octahedron, angles 80 to 96°]", "Na2": "6 Cl (3 at 2.77 and 3 at 2.87 Å) [NaCl₆ octahedron, angles 76 to 100°]", "Y": "6 Cl (3 at 2.64 and 3 at 2.65 Å) [YCl₆ octahedron, angles 83 to 96°]", "Cl1": "1 Y at 2.64 Å, 2 Na at 2.77 and 2.85 Å and 1 K at 3.18 Å", "Cl2": "1 Y at 2.65 Å, 2 Na at 2.71 and 2.87 Å and 1 K at 3.00 Å"}, "shortest_distances_of_other_pairs_Å": {"Na–Y": 3.74, "K–Na": 3.82}, "lowest_mixture_of_other_formulas": [{"formula": "K2YCl5", "space_group": "Pnma", "share_of_atoms": 0.4, "formation_energy_eV_per_atom": -2.572, "structure_is_from": "the Materials Project"}, {"formula": "NaCl", "space_group": "Fm-3m", "share_of_atoms": 0.3, "formation_energy_eV_per_atom": -2.147, "structure_is_from": "the Materials Project"}, {"formula": "NaYCl4", "space_group": "P-1", "share_of_atoms": 0.3, "formation_energy_eV_per_atom": -2.521, "structure_is_from": "the Materials Project"}], "energy_above_that_mixture_meV_per_atom": 27}, "structure": {"cell": {"a": 7.047, "c": 19.111}, "sites": [["K", "3a", 0, 0, 0], ["Na", "3a", 0, 0, 0.1998], ["Na", "3a", 0, 0, 0.7129], ["Y", "3a", 0, 0, 0.5174], ["Cl", "9b", 0.0164, 0.3374, 0.1138], ["Cl", "9b", 0.0722, 0.7139, 0.2735]], "relaxed_in": "r²SCAN+rVV10", "before_relaxation": {"source": "a calculated one from the Alexandria database", "space_group": "R3", "cell": {"a": 7.205, "c": 19.611}, "sites": [["K", "3a", 0, 0, 0], ["Na", "3a", 0, 0, 0.2002], ["Na", "3a", 0, 0, 0.7128], ["Y", "3a", 0, 0, 0.5156], ["Cl", "9b", 0.0222, 0.342, 0.1131], ["Cl", "9b", 0.0711, 0.7059, 0.2701]]}}, "notes_on_the_results": {"notes": ["Through its 6 Cl, Na1 shares edges with 3 Y, and corners with 6 Na (Na–Cl–Na 127 to 146°). Through its 6 Cl, Na2 shares a face with 1 Y, and corners with 6 Na (Na–Cl–Na 127 to 146°) and 3 Y. Through its 6 Cl, Y shares a face with 1 Na, edges with 3 Na, and corners with 3 Na. That count leaves out K.", "No moments survive from a start with parallel spins.", "The band gap is direct, at a point near k = (0.4, −0.38, 0.25). The valence bands are as high at the zone-boundary point k = (0, 0.5, 1), to within 0.01 eV. Here k is in the reciprocal axes of the conventional cell."], "on_the_method": {"known_error": "On compounds with a large volume per atom in our tests, it missed measured formation enthalpies by 0.06 eV per atom and volumes by 1.7% on average. Its competing phases and elements may have used any of our builds. Put on one zero, their energies agreed within 0.13 meV per atom in nine of ten, but about one magnetic run in fifty ended in another state."}}, "run_times": {"relaxation_and_ground_state": ["The learned potential PET-MAD, first guess at the structure, which DFT may not use (10 atoms): 13 s on 4 vCPUs (AMD EPYC).", "r²SCAN+rVV10 single point, 2 runs (10 atoms): 20 s (50 k-points, spin-polarised) and 20 s (162 k-points) on 4 vCPUs (Intel Xeon).", "r²SCAN+rVV10 relaxation (10 atoms, 50 k-points, 5 steps): 8 s on 16 vCPUs (Intel Xeon).", "r²SCAN+rVV10 single point with band energies, 3 runs (10 atoms, 50 k-points): from 13 s (bands at 30 k-points) to 19 s (bands at 42 k-points) on 4 vCPUs (Intel Xeon), summing to 50 s.", "Together these used 9.0 vCPU-minutes."]}}